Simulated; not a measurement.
{"formula": "CaTiO3", "space_group": "Pnma", "property": "Raman spectrum", "method": {"name": "harmonic modes at Γ, from force constants, Born charges and Raman tensors by perturbation theory in r²SCAN, with Placzek's formula for a powder's areas at 532 nm and 300 K, off resonance", "program": "The DFT code, with our own scripts for the modes, their symmetries and their areas", "known_error": "In our tests on 40 insulators, half of 110 measured Raman lines were met within 1.4%, and nine in ten within 7%; the line of largest area was the one that is measured strongest in 8 of 10 crystals (whose spectra we took from memory), and no efficiency was set against a measured one."}, "notes": ["Strongest means of largest area. Widths aren't calculated, and a narrow line may stand taller.", "The remaining notes are on the crystal's structure and ground state.", "The gap in r²SCAN is typically 20 to 30% too narrow, by our tests."], "caution": "Some of these results are doubtful; see the notes after them.", "values": {"lines_allowed_by_symmetry": 24, "strongest_line_cm-1": 253, "strongest_line_percent_of_area": 17, "strongest_line_efficiency_1e-9_per_cm_per_sr": 89, "total_efficiency_1e-9_per_cm_per_sr": 530, "lines": [{"frequency_cm-1": 152, "symmetry": "Ag", "area_percent_of_strongest": 16, "kinetic_energy_and_motion": "O 79%, Ca 21%"}, {"frequency_cm-1": 169, "symmetry": "Ag", "area_percent_of_strongest": 9, "kinetic_energy_and_motion": "Ca 89%"}, {"frequency_cm-1": 187, "symmetry": "B2g", "area_percent_of_strongest": 33, "kinetic_energy_and_motion": "Ca 97%"}, {"frequency_cm-1": 188, "symmetry": "B2g", "area_percent_of_strongest": 18, "kinetic_energy_and_motion": "O 100%"}, {"frequency_cm-1": 197, "symmetry": "B1g", "area_percent_of_strongest": "<1", "kinetic_energy_and_motion": "O 99%"}, {"frequency_cm-1": 204, "symmetry": "B3g", "area_percent_of_strongest": 2, "kinetic_energy_and_motion": "Ca 94%"}, {"frequency_cm-1": 228, "symmetry": "B2g", "area_percent_of_strongest": 46, "kinetic_energy_and_motion": "Ca 98%"}, {"frequency_cm-1": 240, "symmetry": "B1g", "area_percent_of_strongest": 2, "kinetic_energy_and_motion": "Ca 88%"}, {"frequency_cm-1": 253, "symmetry": "Ag", "area_percent_of_strongest": 100, "kinetic_energy_and_motion": "Ca 81%, O 19%"}, {"frequency_cm-1": 296, "symmetry": "Ag", "area_percent_of_strongest": 50, "kinetic_energy_and_motion": "O 93%"}, {"frequency_cm-1": 343, "symmetry": "B3g", "area_percent_of_strongest": 3, "kinetic_energy_and_motion": "O 94%"}, {"frequency_cm-1": 348, "symmetry": "Ag", "area_percent_of_strongest": 45, "kinetic_energy_and_motion": "O 98%"}, {"frequency_cm-1": 361, "symmetry": "B1g", "area_percent_of_strongest": 3, "kinetic_energy_and_motion": "O 91%"}, {"frequency_cm-1": 371, "symmetry": "B2g", "area_percent_of_strongest": "<1", "kinetic_energy_and_motion": "O 97%"}, {"frequency_cm-1": 460, "symmetry": "B2g", "area_percent_of_strongest": 16, "kinetic_energy_and_motion": "O 99%"}, {"frequency_cm-1": 466, "symmetry": "B3g", "area_percent_of_strongest": 10, "kinetic_energy_and_motion": "O 100%"}, {"frequency_cm-1": 469, "symmetry": "Ag", "area_percent_of_strongest": 85, "kinetic_energy_and_motion": "O 100%"}, {"frequency_cm-1": 494, "symmetry": "B1g", "area_percent_of_strongest": 29, "kinetic_energy_and_motion": "O 100%; stretches Ti–O"}, {"frequency_cm-1": 498, "symmetry": "B2g", "area_percent_of_strongest": 25, "kinetic_energy_and_motion": "O 100%"}, {"frequency_cm-1": 500, "symmetry": "B3g", "area_percent_of_strongest": 64, "kinetic_energy_and_motion": "O 100%; stretches Ti–O"}, {"frequency_cm-1": 515, "symmetry": "Ag", "area_percent_of_strongest": 39, "kinetic_energy_and_motion": "O 100%; stretches Ti–O"}, {"frequency_cm-1": 749, "symmetry": "B1g", "area_percent_of_strongest": "<1", "kinetic_energy_and_motion": "O 97%; stretches Ti–O"}, {"frequency_cm-1": 778, "symmetry": "B2g", "area_percent_of_strongest": "<1", "kinetic_energy_and_motion": "O 100%; stretches Ti–O"}, {"frequency_cm-1": 813, "symmetry": "B3g", "area_percent_of_strongest": "<1", "kinetic_energy_and_motion": "O 100%; stretches Ti–O"}], "optical_modes_by_where_symmetry_allows_them": {"Raman": "7Ag + 5B1g + 7B2g + 5B3g", "infrared": "9B1u + 7B2u + 9B3u", "neither Raman nor infrared": "8Au"}, "mean_electronic_permittivity": 5.64}, "measured": ["Measured: electronic permittivity 6 (square of refractive index).", "Measured: electronic permittivity 6 (300 K)."], "structure": {"cell": {"a": 5.451, "b": 7.624, "c": 5.362}, "sites": [["Ca", "4c", 0.0419, 0.25, 0.4912], ["Ti", "4a", 0, 0, 0], ["O", "4c", 0.481, 0.25, 0.5768], ["O", "8d", 0.21, 0.5403, 0.7094]], "relaxed_in": "r²SCAN", "starting_structure": "a measured one from the Crystallography Open Database"}, "ground_state": {"method": "r²SCAN", "program": "dft", "energy_above_hull_meV_per_atom": 0, "magnetic_order": "none"}, "notes_on_the_results": {"notes": ["This crystal's measured lines, matched by symmetry and order, are from Guennou et al. (arXiv:1006.4423; at 300 K).", "The line at 469 cm⁻¹ is 85% as strong as the strongest, so a small error could make them change places.", "With a least direct gap of only 2.83 eV in r²SCAN, the Raman strengths are rough, and in our test a gap of 1.2 eV gave ZnO the wrong strongest line. They grow fast as a gap narrows, so any error in the gap shows in them, and a laser of 2.33 eV that is near the real gap, or above it, gives other strengths, by resonance.", "The lowest frequency is too near zero to tell whether the crystal would distort, since for such a vibration a real one under 52 cm⁻¹ can't be told from an imaginary one.", "An imaginary mode, B1u at 35i cm⁻¹, isn't Raman-active, and so isn't among the lines.", "Its harmonic spectrum, by frozen waves, has a mode of 33i cm⁻¹ at Γ, so the crystal may distort at 0 K, and all of this is for the undistorted structure."]}, "run_times": {"this_property": ["r²SCAN DFPT Γ-point phonons, permittivity and Born charges with their ground state (20 atoms, 72 k-points, 288-point k-mesh for the field's response in a reduced basis): 4.1 min on 16 vCPUs (AMD EPYC).", "r²SCAN DFPT Raman tensors and χ⁽²⁾ with their ground state (20 atoms, 75 k-points, 144-point k-mesh for the field's response in a reduced basis): 13 min on 16 vCPUs (Intel Xeon).", "Together these used 4.5 vCPU-hours."]}}